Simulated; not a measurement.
{"formula": "BN", "space_group": "P6_3/mmc", "property": "a dopant's or impurity's charge states, levels and formation energy", "of": {"defect": "interstitial Ni"}, "series": ["Guests between the atoms in BN (P6_3/mmc)", "Ni between the atoms in different crystals"], "results": {"r²SCAN+rVV10": {"method": {"name": "r²SCAN+rVV10 supercell at one k-point, searched from several starting structures in PBEsol, corrected for its size, and set against HSE06's band edges, with the energies of the states that are stable or nearly so from a larger supercell of 200 atoms", "program": "VASP 6.6.1 for the supercells and the alignment of the band edges, and our DFT code for the host's permittivities, gap in HSE06 and competing phases, with our own scripts for the search, the relaxations and the size correction", "known_error": "As it's run here, against 10 measured levels of interstitials (all in Si or Ge), this method was 0.08 eV off on average, or 7% of the gap (18% at worst), where guessing mid-gap is 27% off. Any that it didn't find in the gap (2) count as at its edge. That passed our mark. The tests of the method as it's run here weren't blind: the calculation, and our rules for which values count, were refined after results on those cases had been seen, though nothing was fitted to them. Formation energies were checked only for 8 interstitial 3d metals in Si, and were 0.43 eV (16%) from measured ones on average, and mostly too low.", "formation_energies": "They are VASP's, all raised by 0.01 eV, which is our DFT code's difference from it on single points at a charge of 0, each with its own elements. That is because VASP's PAW files here are lighter."}, "values": {"host_band_gap_in_HSE06_eV": 5.51, "stable_charges": [2, 1, 0, -2], "transition_levels": [{"charges": "+2/+1", "above_valence_band_eV": 0.9, "below_conduction_band_eV": 4.61}, {"charges": "+1/0", "above_valence_band_eV": 2.44, "below_conduction_band_eV": 3.07}, {"charges": "0/-2", "above_valence_band_eV": 5.22, "below_conduction_band_eV": 0.29}], "formation_energy_with_fermi_level_at_valence_band_top_eV": {"+2": -0.14, "+1": 0.77, "0": 3.21, "-1": 8.59, "-2": 13.66}, "formation_energy_with_fermi_level_in_mid_gap_eV": 3.21, "growth_for_these_energies": {"favours_the_defect": "most", "chemical_potentials_from_elements_at_0_K_eV": {"Ni": 0.0}, "in_equilibrium_with": ["elemental Ni"]}, "unpaired_electrons": {"+2": 2, "+1": 1, "0": 0, "-2": 0}, "capture_of_a_carrier": {"charge_before": 1, "captures": "electron", "zero_phonon_line_eV": 3.07, "relaxation_energy_eV": 1.0, "mean_phonon_energy_meV": 70, "huang_rhys_factor": null, "classical_barrier_to_nonradiative_capture_eV": 1.07, "emission_peak_if_radiative_eV": 2.07, "emission_width_at_300_K_eV": 0.67}}, "bader_charges": {"method": "Bader's partition of r²SCAN+rVV10's density in our DFT code, on VASP's structures and spins, in units of e. They are usually much smaller than formal charges.", "by_the_cell's_charge": {"+2": {"guest": 1.05, "nearest_neighbours": [{"element": "B", "count": 6, "mean_charge": 2.3, "in_the_perfect_crystal": 2.31}, {"element": "N", "count": 6, "mean_charge": -2.24, "in_the_perfect_crystal": -2.31}]}, "+1": {"guest": 0.7, "nearest_neighbours": [{"element": "B", "count": 6, "mean_charge": 2.28, "in_the_perfect_crystal": 2.31}, {"element": "N", "count": 6, "mean_charge": -2.28, "in_the_perfect_crystal": -2.31}]}, "0": {"guest": 0.3, "nearest_neighbours": [{"element": "B", "count": 3, "mean_charge": 2.2, "in_the_perfect_crystal": 2.31}, {"element": "N", "count": 3, "mean_charge": -2.28, "in_the_perfect_crystal": -2.31}]}, "−2": {"guest": -0.22, "nearest_neighbours": [{"element": "B", "count": 4, "mean_charge": 1.97, "in_the_perfect_crystal": 2.31}, {"element": "N", "count": 1, "mean_charge": -2.24, "in_the_perfect_crystal": -2.31}]}}}, "second_code": {"method": "Our DFT code repeated the stable states in r²SCAN+rVV10 as single points on VASP's structures and spins, with its own PAW files and its own energies of the elements. It then searched each for a lower electronic state, with the spin free and the atoms held. The structures, the band edges, any change in a larger supercell and any hydrogen-like estimate are taken from the first calculation, so those aren't checked.", "levels_above_valence_band": {"(+2/+1)": {"VASP_eV": 0.9, "dft_eV": 0.96, "difference_as_percent_of_the_gap": 0.9}, "(+1/0)": {"VASP_eV": 2.44, "dft_eV": 2.48, "difference_as_percent_of_the_gap": 0.7}, "(0/−2)": {"VASP_eV": 5.22, "dft_eV": 5.22, "difference_as_percent_of_the_gap": -0.1}}, "formation_energy_from_the_elements_in_mid_gap": {"VASP_eV": 3.2, "dft_eV": 3.21, "difference_as_percent": 0.2}, "search_by_charge": {"+2": "It found no state more than 0.05 eV lower.", "+1": "It found no state more than 0.05 eV lower.", "0": "It found no state more than 0.05 eV lower.", "−2": "It found no state more than 0.05 eV lower."}}, "g0w0": {"method": "Our DFT code ran G₀W₀ from r²SCAN, without spin–orbit coupling, on the host's own cell, with a k-mesh of 6×6×2, and on the defect's closed shells, with the supercell's 96 sites and one k-point. A closed shell's quasiparticle gives the level with the atoms held, and our own code corrects that for the cell's size, taking its charge as a point. VASP's energy of the relaxation that follows is added where an electron leaves, and subtracted where one arrives. A level that takes several electrons at once is the mean of its steps. These levels weren't converged in the cell's size or checked against measurements, and a d or f level can depend strongly on the functional from which G₀W₀ starts.", "host's_gap_eV": 6.34, "levels": {"(+1/0)": {"r²SCAN+rVV10's_level_as_percent_of_HSE06's_gap": 44, "G₀W₀'s_level_above_its_valence_band_eV": 3.01, "as_percent_of_its_gap": 48, "steps": [{"from_charge": 0, "to_charge": 1, "G₀W₀'s_level_with_the_atoms_held_eV": 2.23, "r²SCAN+rVV10's_relaxation_energy_eV": 0.78, "change_in_a_larger_supercell_eV": 0.01}]}, "(0/−2)": {"r²SCAN+rVV10's_level_as_percent_of_HSE06's_gap": 95, "G₀W₀'s_level_above_its_valence_band_eV": 5.73, "as_percent_of_its_gap": 90, "steps": [{"from_charge": 0, "to_charge": -1, "G₀W₀'s_level_with_the_atoms_held_eV": 6.5, "r²SCAN+rVV10's_relaxation_energy_eV": 0.5, "change_in_a_larger_supercell_eV": -0.02}, {"from_charge": -2, "to_charge": -1, "G₀W₀'s_level_with_the_atoms_held_eV": 3.93, "r²SCAN+rVV10's_relaxation_energy_eV": 1.46, "change_in_a_larger_supercell_eV": 0.1}]}}}}, "HSE06": {"method": {"name": "HSE06 supercell at one k-point, with the atoms relaxed from where r²SCAN+rVV10 left them after a search in PBEsol, and corrected for its size, with r²SCAN+rVV10's changes of energy in a larger supercell of 200 atoms", "program": "Our DFT code, after the semilocal runs in VASP 6.6.1, with our own scripts for the search, the relaxations and the size correction", "known_error": "As it's run here, against 9 measured levels of interstitials (all in Si or Ge), this method was 0.13 eV off on average, or 12% of the gap (28% at worst), where guessing mid-gap is 26% off. Any that it didn't find in the gap (2) count as at its edge. That missed our pass mark, since it lacked over a fifth of the levels. It gave no value for 1 more. The tests of the method as it's run here weren't blind: the calculation, and our rules for which values count, were refined after results on those cases had been seen, though nothing was fitted to them."}, "values": {"host_band_gap_eV": 5.51, "stable_charges": [2, 1, 0, -2], "transition_levels": [{"charges": "+2/+1", "above_valence_band_eV": 0.75, "below_conduction_band_eV": 4.77}, {"charges": "+1/0", "above_valence_band_eV": 2.99, "below_conduction_band_eV": 2.52}, {"charges": "0/-2", "above_valence_band_eV": 5.31, "below_conduction_band_eV": 0.2}], "capture_of_a_carrier": {"charge_before": 0, "captures": "hole", "zero_phonon_line_eV": 2.99, "relaxation_energy_eV": 0.9, "mean_phonon_energy_meV": 90, "huang_rhys_factor": null, "classical_barrier_to_nonradiative_capture_eV": 1.21, "emission_peak_if_radiative_eV": 2.09, "emission_width_at_300_K_eV": 0.69}}}, "DD-RSH-CAM": {"method": {"name": "DD-RSH-CAM supercell at one k-point, with the atoms relaxed from where r²SCAN+rVV10 left them after a search in PBEsol, and corrected for its size, with r²SCAN+rVV10's changes of energy in a larger supercell of 200 atoms", "program": "Our DFT code, after the semilocal runs in VASP 6.6.1, with our own scripts for the search, the relaxations and the size correction", "known_error": "As it's run here, against 9 measured levels of interstitials (all in Si or Ge), this method was 0.23 eV off on average, or 20% of the gap (54% at worst), and mostly too high, where guessing mid-gap is 26% off. Any that it didn't find in the gap (2) count as at its edge. That missed our pass mark, since it lacked over a fifth of the levels. It gave no value for 1 more. The tests of the method as it's run here weren't blind: the calculation, and our rules for which values count, were refined after results on those cases had been seen, though nothing was fitted to them."}, "values": {"host_band_gap_eV": 6.73, "stable_charges": [2, 1, 0, -2], "transition_levels": [{"charges": "+2/+1", "above_valence_band_eV": 2.27, "below_conduction_band_eV": 4.46}, {"charges": "+1/0", "above_valence_band_eV": 5.27, "below_conduction_band_eV": 1.46}, {"charges": "0/-2", "above_valence_band_eV": 6.24, "below_conduction_band_eV": 0.49}], "capture_of_a_carrier": {"charge_before": 2, "captures": "electron", "zero_phonon_line_eV": 4.46, "relaxation_energy_eV": 0.6, "mean_phonon_energy_meV": 117, "huang_rhys_factor": 5.1, "classical_barrier_to_nonradiative_capture_eV": 6.26, "emission_peak_if_radiative_eV": 3.86, "emission_width_at_300_K_eV": 0.63}}}}, "agreement": "The functionals r²SCAN+rVV10, HSE06 and DD-RSH-CAM agree that this defect can turn positive (a donor level) or negative (an acceptor level), and that it is stable at a charge of +2, +1, 0 and −2. A level counts here however deep it is, and needn't dope the crystal. Of the levels that can be compared, (+1/0) differs most: r²SCAN+rVV10, HSE06 and DD-RSH-CAM put it 44%, 54% and 78% of the way up their gaps, and differ by 34% of the gap. These results aren't independent: the hybrids start from r²SCAN+rVV10's structures and spins, or from each other's, and try no other charge, and r²SCAN+rVV10 takes HSE06's band edges.", "formation_energy_from_the_elements_in_mid_gap": {"about": "The guest comes from its element at 0 K, and any atom that it replaces returns to its own, so no compound limits their chemical potentials. The Fermi level is in the middle of HSE06's gap, and each method has its own lowest charge there. The elements have r²SCAN's structures and magnetic orders in each method, but for weak moments and moves worth under 0.05 eV, and any change that r²SCAN found in a larger supercell is added in each. Unless it's noted otherwise, the r²SCAN and rev-vdW-DF2 values are VASP's, shifted by our DFT code's difference from it on single points in r²SCAN. The HSE06 value comes from the same code and supercells as its levels, with no dispersion forces. The rev-vdW-DF2 value comes from single points in VASP on r²SCAN's structures and spins, at each charge within 0.5 eV of the lowest in r²SCAN. HSE06's and rev-vdW-DF2's formation energies haven't been checked against measurements. The charge in mid-gap is 0 in r²SCAN+rVV10, +1 in HSE06, 0 in rev-vdW-DF2. HSE06's value rests on elemental Ni, and a hybrid is poorly suited to a magnetic metal.", "r²SCAN+rVV10": {"program": "VASP, shifted towards our DFT code", "charge": 0, "energy_eV": 3.21}, "HSE06": {"program": "our DFT code", "charge": 1, "energy_eV": 2.77, "by_charge_with_fermi_level_at_valence_band_top_eV": {"+2": -0.74, "+1": 0.01, "0": 3.0, "−2": 13.62}}, "rev-vdW-DF2": {"program": "VASP, shifted towards our DFT code", "charge": 0, "energy_eV": 2.96}, "agreement": {"on_the_sign": "they agree", "spread_eV": 0.44, "spread_as_percent_of_the_mean_size": 15}}, "explaining_quantities": {"about": "These are for the first supercell, and the charges that came out stable, except those whose energy is only an estimate. Each functional relaxes from the last one's structure, and stops once it's predicted to gain under 8 meV more (16 in r²SCAN, after its first step), so distances may be a few hundredths of an Å off its own minimum, or still the last one's. One k-point can split bonds that should be equal, by as much as 6% for a soft centre in a narrow gap, and so a splitting of that size doesn't show a real distortion. A guest's move off its site may be false too. Orbitals are Kohn–Sham ones at the supercell's one k-point, which misses the band edges, and count from that functional's own valence-band top with no correction for the cell's charge, so they aren't transition levels. The nearest atoms needn't all be bonded.", "host_band_edges_on_r²SCAN+rVV10's_structure_with_the_mean_potentials_aligned": {"r²SCAN+rVV10": {"valence_band_top_eV": 0.0, "conduction_band_bottom_eV": 4.76}, "HSE06": {"valence_band_top_eV": -0.55, "conduction_band_bottom_eV": 4.96}}, "host_static_permittivity_in_r²SCAN_principal_values": [3.2, 6.3, 6.3], "r²SCAN+rVV10": {"moments_and_shares": "within VASP's atomic spheres", "by_charge": {"+2": {"nearest_atoms_Å": {"N": [2.19, 2.19, 2.19, 2.19, 2.19, 2.19], "B": [2.32, 2.32, 2.32, 2.32, 2.32, 2.32]}, "largest_move_of_a_host_atom_Å": 0.16, "the_cell's_moment_μB": 2, "moment_on_the_guest_μB": 1.43, "highest_filled_orbital": {"eV": -0.2, "percent_on_the_guest": 2}, "lowest_empty_orbital": {"eV": 1.24, "percent_on_the_guest": 78}}, "+1": {"nearest_atoms_Å": {"N": [2.17, 2.17, 2.23, 2.23, 2.39, 2.41], "B": [2.22, 2.23, 2.34, 2.35, 2.36, 2.37]}, "largest_move_of_a_host_atom_Å": 0.2, "the_cell's_moment_μB": 1, "moment_on_the_guest_μB": 0.88, "highest_filled_orbital": {"eV": 1.64, "percent_on_the_guest": 86}, "lowest_empty_orbital": {"eV": 2.71, "percent_on_the_guest": 86}}, "0": {"nearest_atoms_Å": {"N": [1.95, 2.09, 2.27], "B": [1.98, 2.07, 2.22]}, "largest_move_of_a_host_atom_Å": 0.27, "the_cell's_moment_μB": 0, "highest_filled_orbital": {"eV": 1.87, "percent_on_the_guest": 86}, "lowest_empty_orbital": {"eV": 4.96, "percent_on_the_guest": 17}}, "-2": {"nearest_atoms_Å": {"B": [2.02, 2.03, 2.03, 2.05], "N": [2.44, 2.49, 2.5, 2.51]}, "largest_move_of_a_host_atom_Å": 1.04, "the_cell's_moment_μB": 0, "highest_filled_orbital": {"eV": 2.26, "percent_on_the_guest": 31}, "lowest_empty_orbital": {"eV": 4.96, "percent_on_the_guest": 14}}}}, "HSE06": {"moments_and_shares": "Hirshfeld's and Voronoi's, in our DFT code", "by_charge": {"+2": {"nearest_atoms_Å": {"N": [2.19, 2.18, 2.19, 2.19, 2.19, 2.19], "B": [2.31, 2.31, 2.31, 2.31, 2.31, 2.31]}, "largest_move_of_a_host_atom_Å": 0.14, "the_cell's_moment_μB": 2, "moment_on_the_guest_μB": 1.54, "highest_filled_orbital": {"eV": -0.2, "percent_on_the_guest": 0}, "lowest_empty_orbital": {"eV": 2.64, "percent_on_the_guest": 72}}, "+1": {"nearest_atoms_Å": {"N": [2.2, 2.2, 2.25, 2.26, 2.36, 2.38], "B": [2.25, 2.26, 2.33, 2.34, 2.34, 2.35]}, "largest_move_of_a_host_atom_Å": 0.19, "the_cell's_moment_μB": 1, "moment_on_the_guest_μB": 0.91, "highest_filled_orbital": {"eV": 0.9, "percent_on_the_guest": 66}, "lowest_empty_orbital": {"eV": 4.9, "percent_on_the_guest": 69}}, "0": {"nearest_atoms_Å": {"N": [1.93, 2.08, 2.26], "B": [1.96, 2.05, 2.2]}, "largest_move_of_a_host_atom_Å": 0.23, "the_cell's_moment_μB": 0, "highest_filled_orbital": {"eV": 1.74, "percent_on_the_guest": 66}, "lowest_empty_orbital": {"eV": 5.77, "percent_on_the_guest": 6}}, "-2": {"nearest_atoms_Å": {"B": [2.02, 2.02, 2.02, 2.05], "N": [2.45, 2.48, 2.5, 2.49]}, "largest_move_of_a_host_atom_Å": 1.06, "the_cell's_moment_μB": 0, "highest_filled_orbital": {"eV": 2.5, "percent_on_the_guest": 20}, "lowest_empty_orbital": {"eV": 5.73, "percent_on_the_guest": 6}}}}, "DD-RSH-CAM": {"moments_and_shares": "Hirshfeld's and Voronoi's, in our DFT code", "by_charge": {"+2": {"nearest_atoms_Å": {"N": [2.2, 2.2, 2.2, 2.2, 2.2, 2.2], "B": [2.33, 2.33, 2.33, 2.33, 2.33, 2.33]}, "largest_move_of_a_host_atom_Å": 0.17, "the_cell's_moment_μB": 2, "moment_on_the_guest_μB": 1.76, "highest_filled_orbital": {"eV": -0.21, "percent_on_the_guest": 0}, "lowest_empty_orbital": {"eV": 6.13, "percent_on_the_guest": 70}}, "+1": {"nearest_atoms_Å": {"N": [2.23, 2.23, 2.28, 2.3, 2.33, 2.34], "B": [2.3, 2.3, 2.34, 2.34, 2.35, 2.35]}, "largest_move_of_a_host_atom_Å": 0.2, "the_cell's_moment_μB": 1, "moment_on_the_guest_μB": 0.96, "highest_filled_orbital": {"eV": 0.39, "percent_on_the_guest": 50}, "lowest_empty_orbital": {"eV": 6.88, "percent_on_the_guest": 6}}, "0": {"nearest_atoms_Å": {"N": [1.94, 2.08, 2.29], "B": [1.95, 2.02, 2.24]}, "largest_move_of_a_host_atom_Å": 0.2, "the_cell's_moment_μB": 0, "highest_filled_orbital": {"eV": 1.83, "percent_on_the_guest": 65}, "lowest_empty_orbital": {"eV": 7.04, "percent_on_the_guest": 4}}, "-2": {"nearest_atoms_Å": {"B": [2.0, 2.0, 2.0, 2.09], "N": [2.42]}, "largest_move_of_a_host_atom_Å": 1.06, "the_cell's_moment_μB": 0, "highest_filled_orbital": {"eV": 2.91, "percent_on_the_guest": 20}, "lowest_empty_orbital": {"eV": 6.96, "percent_on_the_guest": 4}}}}}, "structure": {"host": {"relaxed_in": "r²SCAN+rVV10", "relaxed_by": "our DFT code", "cell": {"a": 2.501, "c": 6.529}, "sites": [["B", "2c", "1/3", "2/3", 0.25], ["N", "2d", "1/3", "2/3", 0.75]], "starting_structure": "a measured one from the Crystallography Open Database"}, "defect_in_r²SCAN+rVV10": {"supercell_vectors_Å": [[3.751, -6.497, 6.529], [-7.502, 0.0, 6.529], [-5.001, -8.662, 0.0]], "the_16_nearest_atoms_from_the_guest_by_charge_Å": {"+2": [["N", 1.24, -0.72, -1.66], ["N", -1.24, 0.72, 1.66], ["N", 0.0, 1.43, -1.66], ["N", -1.24, -0.71, -1.66], ["N", 0.0, -1.43, 1.66], ["N", 1.24, 0.71, 1.66], ["B", -1.28, -0.74, 1.78], ["B", 1.28, 0.74, -1.78], ["B", 1.29, -0.74, 1.78], ["B", 0.0, 1.48, 1.79], ["B", -1.29, 0.74, -1.78], ["B", 0.0, -1.48, -1.79], ["B", -2.52, 1.46, 1.63], ["B", 2.52, -1.46, -1.63], ["B", 0.0, -2.91, 1.63], ["B", 0.0, 2.91, -1.63]], "+1": [["N", 0.15, -1.42, 1.63], ["N", 0.15, 1.43, -1.63], ["B", -1.13, -0.73, 1.77], ["N", -1.1, 0.73, 1.8], ["B", -1.13, 0.73, -1.78], ["N", -1.1, -0.72, -1.8], ["B", 0.16, -1.47, -1.82], ["B", 0.16, 1.47, 1.83], ["B", 1.43, 0.73, -1.74], ["B", 1.43, -0.72, 1.75], ["N", 1.41, -0.72, -1.79], ["N", 1.41, 0.73, 1.81], ["N", -2.36, -1.45, 1.73], ["B", -2.36, 1.45, 1.72], ["B", -2.37, -1.45, -1.72], ["N", -2.36, 1.45, -1.73]], "0": [["N", -0.52, -0.47, -1.82], ["B", -0.55, -0.49, 1.84], ["B", -0.53, 1.0, -1.73], ["N", -0.52, 0.98, 1.77], ["B", 0.74, -1.19, -1.72], ["N", 0.73, -1.18, 1.8], ["B", 0.74, 1.71, 1.72], ["N", 0.74, 1.72, -1.83], ["B", 1.99, -0.46, 1.75], ["N", 1.99, -0.46, -1.79], ["B", -1.78, -1.19, -1.69], ["N", 1.99, 0.99, 1.76], ["B", 1.99, 0.99, -1.78], ["N", -1.8, -1.2, 1.89], ["B", -1.78, 1.71, 1.68], ["N", -1.79, 1.72, -1.75]], "-2": [["B", 1.13, -0.66, -1.55], ["B", 0.0, 1.31, -1.55], ["B", -1.14, -0.66, -1.54], ["B", -0.02, 0.0, 2.05], ["N", -0.01, 0.0, -2.44], ["N", 1.24, -0.73, 2.03], ["N", -0.02, 1.46, 2.04], ["N", -1.27, -0.73, 2.03], ["N", 2.49, 0.01, -1.56], ["N", -1.26, 2.15, -1.55], ["N", -2.5, 0.01, -1.54], ["N", 1.23, -2.17, -1.56], ["N", 1.26, 2.15, -1.57], ["N", -1.24, -2.17, -1.56], ["B", 2.49, 0.0, 1.92], ["B", 1.24, 2.17, 1.93]]}}}, "notes": {"on all the methods": ["Charges from +4 to −2 were calculated, in a supercell of 96 atoms whose images lie 9.9 Å apart. There, at one mean-value k-point, away from Γ, VASP relaxed 92 defect structures with PBEsol, and then, with r²SCAN+rVV10, the best at each charge that the defect held. A relaxation stops, often at its first step in the second functional, once it is predicted to gain under 4 meV more in the first or 8 meV in the second (16 after its first step), and that gain is counted. One that runs out of steps may have up to 50 meV left. The size correction (after Kumagai and Oba) uses a static permittivity of 3.2 to 6.3 by axis. Of the structures in PBEsol, 52 began from random places, at charges of +2, +1, 0, −1 and −2. Where PBEsol left other forms near the best there, the lowest few were relaxed in r²SCAN+rVV10 too. Last, ten in PBEsol began from the best structure of a nearby charge. That stage, with its finds carried to nearby charges, lowered the first supercell's own state by 0.14 eV at −1 and 0.99 eV at −2. Since the first supercell's size can decide between close structures, two more of them, at a charge of +1, were relaxed in r²SCAN+rVV10 in a larger one too. No clearly lower state came of that.", "Only its likeliest places and some random ones were calculated, so a lower one may have been missed.", "A guest that takes a host atom's site, and leaves that atom between the others, can count as this defect too, but the search often misses such forms. The values aren't compared with those of the two as separate defects, which may cost less.", "Only the nearest neighbours are listed, so longer bonds may be left out.", "Every value leaves out spin–orbit coupling, which in r²SCAN+rVV10 hardly changes the host's gap.", "The host was relaxed with its symmetry kept. On a coarser k-mesh that both codes took, VASP's gap with the supercell's PAW files differs from our DFT code's in HSE06 by −0.008 eV (−0.1%), and in DD-RSH-CAM by −0.008 eV (−0.1%).", "DD-RSH-CAM's share of exact exchange comes from the electronic permittivity in r²SCAN, and wasn't made self-consistent. Fitted to the screening in the random-phase approximation on r²SCAN's bands, its inverse range is 1.42 Å⁻¹.", "The search can still miss a lower structure. In 91 settled defects of a random sample, twelve further random starting structures at each charge that they held lowered the least energy at some Fermi level by over 0.1 eV in 11, in r²SCAN's first supercell. The median of those falls was 0.4 eV (17% of the gap), and the largest 1.9 eV. Counting unstable charges too, 27 of 424 states fell by over 0.1 eV. This record's values include no such further random structures.", "At a charge of −1, the stage with random starts replaced the search's earlier state, for a gain of under 0.5 eV. That earlier state didn't go on to any larger supercell or hybrid, where it could be the lower. ", "To scale any error here, 0.1 eV is 1.8% of this crystal's gap in HSE06. The tests and other runs of ours that the methods' notes cite mostly used earlier builds of the programs."], "on r²SCAN+rVV10": ["Aligned by the mean electrostatic potential, HSE06's valence-band top lies 0.55 eV below r²SCAN+rVV10's, and its conduction-band bottom 0.21 eV above r²SCAN+rVV10's, whose gap is 4.76 eV with the supercell's settings. Unless it is said below, a deep level stays put while those edges move, so its depth changes by that edge's shift.", "With r²SCAN+rVV10, VASP also relaxed the states that are stable or nearly so in a larger supercell, of 200 atoms whose images lie 12.5 Å apart, and corrected them likewise. That changed their energies by 0.00 eV at +2, −0.03 eV at +1, −0.02 eV at 0, −0.04 eV at −1 and +0.06 eV at −2. The results include those changes, while the structures and the relaxation that follows a capture are the first cell's. Any other charge takes the change of the nearest one that was repeated. Counting from the valence-band top, the first cell alone gave (+2/+1) at 0.93 eV; (+1/0) at 2.44 eV; (0/−2) at 5.18 eV.", "The level (0/−2) takes more than one electron at once (negative U), and there the charge −1 lies 0.16 eV higher.", "At a charge of +2, with two unpaired electrons and 75% of the atoms' spin on one Ni, it has 6 N at 2.19 Å and 6 B at 2.32 Å. At a charge of +1, with one unpaired electron and 85% of the atoms' spin on one Ni, it has 6 N at 2.17 to 2.41 Å and 6 B at 2.22 to 2.37 Å. At a charge of 0, it has 3 N at 1.95 to 2.27 Å and 3 B at 1.98 to 2.22 Å. At a charge of −2, it has 4 B at 2.02 to 2.05 Å and 1 N at 2.44 Å, and one N atom has moved 1.0 Å away from it.", "At a charge of +1 the defect can capture an electron from the conduction-band bottom, which frees 3.07 eV. The atoms then move, by 5.1 amu^½ Å in mass-weighted distance, and give 1.00 eV to phonons, so the emission peaks at 2.07 eV. Of that relaxation, 0.13 eV is the correction for the cell's size, mostly for the ions' polarisation beyond it. The motion and its forces are only those within the cell. By the forces that set off that motion, the phonons' mean energy is 70 meV. That makes the band 0.62 eV wide at half its height in the cold, and 0.67 eV at 300 K. The two states' parabolas cross 1.1 eV up, which is the classical barrier to capture without light. Any error in HSE06's gap passes into these energies. Stiff modes rule the phonons' mean energy, and far softer ones the atoms' motion, so that Huang–Rhys factor can't be trusted. This isn't the light of a transition within Ni's own d or f shells, which wasn't calculated. In our tests of an earlier version of this method in GaN, emission peaks were 0.15 to 0.9 eV too low, or 4 to 26% of its gap.", "Each layer's mean position in its plane was held, since in a supercell one defect can make whole layers slide, as it couldn't in a large crystal. Where Ni has a partly filled d or f shell, its levels are less sure, since r²SCAN misplaces such a shell. That near the conduction-band bottom, and at so high a charge, (0/−2) may not lie in the gap at all, given the error of the correction for the cell's size.", "No formation energy is given at a charge of +4, where the spin that lay lowest in PBEsol had some of its charge in a band, so that the one that was kept may be an excited state.", "With the Fermi level less than 0.07 eV above the valence-band top its energy is below zero, so it would form until it had pushed the Fermi level back.", "The size correction reaches 1.9 eV in the first supercell, so the energy at a charge of +2 is less sure. HSE06 often makes so wide a gap too narrow, by a few tenths of an eV or, in the widest, by over 2 eV, so levels may lie further from one edge or both than is given, and one just inside the true gap may be missed. The edges' error also passes into the formation energies of charged states, and of those with a shallow or localised carrier.", "The chemical potentials rest on energies at 0 K in r²SCAN+rVV10, by our DFT code, of the elements, the host and any competing phases, each relaxed within its symmetry and searched for lower magnetic states in small cells. Those phases were picked from lists of known and predicted crystals by earlier calculations and learned potentials' estimates, so one may have been missed. Unmeasured cells that seem to be only the host with a little of the guest weren't counted."], "on HSE06": ["Our DFT code then relaxed the perfect cell and seven of the defect's structures in HSE06, on the same lattice but without dispersion forces. The perfect cell's atoms hardly moved. The valence-band top is the perfect cell's highest level, moved by HSE06's step from its k-point to the true top, and the gap of 5.5 eV is HSE06's by our DFT code.", "At each structure's end our DFT code searched for a lower electronic state, with the net spin free. The atoms were held in that search, so it can miss a state that is lower only once they have moved. For the states that count it found none more than 0.03 eV lower.", "With r²SCAN+rVV10, VASP also relaxed the states that are stable or nearly so in a larger supercell, of 200 atoms whose images lie 12.5 Å apart, and corrected them likewise. That changed their energies by 0.00 eV at +2, −0.03 eV at +1, −0.02 eV at 0, −0.04 eV at −1 and +0.06 eV at −2. HSE06 wasn't run in that cell, and its energies at those charges are given the same changes. Any other charge takes the change of the nearest one that was repeated.", "As the Fermi level rises through the gap, the defect's charge goes from +2 to +1, then 0, then −2. (+2/+1) lies 0.75 eV above the valence-band top and 4.77 eV below the conduction-band bottom. (+1/0) lies 2.99 eV above the valence-band top and 2.52 eV below the conduction-band bottom. (0/−2) lies 5.31 eV above the valence-band top and 0.20 eV below the conduction-band bottom. It takes more than one electron at once (negative U), and there the charge −1 lies 0.24 eV higher.", "Counting from the valence-band top, the study from r²SCAN+rVV10's energies, in the same gap, has (+2/+1) at 0.90 eV; (+1/0) at 2.44 eV; (0/−2) at 5.22 eV.", "At a charge of +2, with two unpaired electrons and 77% of the atoms' spin on one Ni, it has 6 N at 2.19 Å and 6 B at 2.31 Å. At a charge of +1, with one unpaired electron and 89% of the atoms' spin on one Ni, it has 6 N at 2.20 to 2.38 Å and 6 B at 2.25 to 2.35 Å. At a charge of 0, it has 3 N at 1.93 to 2.26 Å and 3 B at 1.96 to 2.20 Å. At a charge of −2, it has 4 B at 2.02 to 2.05 Å and 1 N at 2.45 Å, and one N atom has moved 1.1 Å away from it.", "In HSE06 some of the charge is in a band at a charge of +4, so that state is left out.", "The defect's own relaxation in HSE06 gained 0.01 eV at +2, 0.02 eV at +1, 0.01 eV at 0, 0.01 eV at −1 and 0.02 eV at −2.", "At a charge of 0 the defect can capture a hole from the valence-band top, which frees 2.99 eV. The atoms then move, by 5.4 amu^½ Å in mass-weighted distance, and give 0.90 eV to phonons, so the emission peaks at 2.09 eV. Of that relaxation, 0.14 eV is the correction for the cell's size, mostly for the ions' polarisation beyond it. The motion and its forces are only those within the cell. By the forces that set off that motion, the phonons' mean energy is 90 meV. That makes the band 0.67 eV wide at half its height in the cold, and 0.69 eV at 300 K. The two states' parabolas cross 1.2 eV up, which is the classical barrier to capture without light. Any error in HSE06's gap passes into these energies. Stiff modes rule the phonons' mean energy, and far softer ones the atoms' motion, so that Huang–Rhys factor can't be trusted. This isn't the light of a transition within Ni's own d or f shells, which wasn't calculated. This hybrid's light, as it's calculated here, wasn't checked against measurement.", "Each layer's mean position in its plane was held, since in a supercell one defect can make whole layers slide, as it couldn't in a large crystal. Where Ni has a partly filled d or f shell, its levels are less sure, since its starting structures and spins come from semilocal functionals, and a hybrid too can misplace such a shell. That near the conduction-band bottom, and at so high a charge, (0/−2) may not lie in the gap at all, given the error of the correction for the cell's size.", "HSE06 often makes so wide a gap too narrow, by a few tenths of an eV or, in the widest, by over 2 eV, so levels may lie further from one edge or both than is given, and one just inside the true gap may be missed."], "on DD-RSH-CAM": ["Our DFT code then relaxed the perfect cell and seven of the defect's structures in DD-RSH-CAM, on the same lattice but without dispersion forces. The perfect cell's atoms hardly moved. The valence-band top is the perfect cell's highest level, moved by DD-RSH-CAM's step from its k-point to the true top, and the gap of 6.7 eV is DD-RSH-CAM's by our DFT code. DD-RSH-CAM's share of exact exchange falls from 100% at short range to 26% at long range, which is the inverse of the crystal's electronic permittivity, and is half way between at 0.3 Å.", "At each structure's end our DFT code searched for a lower electronic state, with the net spin free. The atoms were held in that search, so it can miss a state that is lower only once they have moved. For the states that count it found none more than 0.03 eV lower.", "With r²SCAN+rVV10, VASP also relaxed the states that are stable or nearly so in a larger supercell, of 200 atoms whose images lie 12.5 Å apart, and corrected them likewise. That changed their energies by 0.00 eV at +2, −0.03 eV at +1, −0.02 eV at 0, −0.04 eV at −1 and +0.06 eV at −2. DD-RSH-CAM wasn't run in that cell, and its energies at those charges are given the same changes. Any other charge takes the change of the nearest one that was repeated.", "As the Fermi level rises through the gap, the defect's charge goes from +2 to +1, then 0, then −2. (+2/+1) lies 2.27 eV above the valence-band top and 4.46 eV below the conduction-band bottom. (+1/0) lies 5.27 eV above the valence-band top and 1.46 eV below the conduction-band bottom. (0/−2) lies 6.24 eV above the valence-band top and 0.49 eV below the conduction-band bottom. It takes more than one electron at once (negative U), and there the charge −1 lies 0.16 eV higher.", "Counting from the valence-band top, the study from r²SCAN+rVV10's energies, in HSE06's gap of 5.5 eV, has (+2/+1) at 0.90 eV; (+1/0) at 2.44 eV; (0/−2) at 5.22 eV. That puts (+2/+1) 4.61 eV, (+1/0) 3.07 eV and (0/−2) 0.29 eV below HSE06's conduction-band bottom.", "At a charge of +2, with two unpaired electrons and 88% of the atoms' spin on one Ni, it has 6 N at 2.20 Å and 6 B at 2.33 Å. At a charge of +1, with one unpaired electron and 93% of the atoms' spin on one Ni, it has 6 N at 2.23 to 2.34 Å and 6 B at 2.30 to 2.35 Å. At a charge of 0, it has 3 N at 1.94 to 2.29 Å and 3 B at 1.95 to 2.24 Å. At a charge of −2, it has 4 B at 2.00 to 2.09 Å and 1 N at 2.42 Å, and one N atom has moved 1.1 Å away from it.", "In DD-RSH-CAM some of the charge is in a band at a charge of +4, so that state is left out.", "The defect's own relaxation in DD-RSH-CAM gained 0.01 eV at +2, 0.05 eV at +1, 0.03 eV at 0, 0.04 eV at −1 and 0.04 eV at −2.", "At a charge of +2 the defect can capture an electron from the conduction-band bottom, which frees 4.46 eV. The atoms then move, by 1.3 amu^½ Å in mass-weighted distance, and give 0.60 eV to phonons, so the emission peaks at 3.86 eV. Of that relaxation, 0.13 eV is the correction for the cell's size, mostly for the ions' polarisation beyond it. The motion and its forces are only those within the cell. By the forces that set off that motion, the phonons' mean energy is 117 meV, and so the Huang–Rhys factor is 5.1. That makes the band 0.62 eV wide at half its height in the cold, and 0.63 eV at 300 K. The two states' parabolas cross 6.3 eV up, which is the classical barrier to capture without light. Any error in DD-RSH-CAM's gap passes into these energies. Stiff modes rule the phonons' mean energy, so the Huang–Rhys factor is a lower bound. This isn't the light of a transition within Ni's own d or f shells, which wasn't calculated. This hybrid's light, as it's calculated here, wasn't checked against measurement.", "Each layer's mean position in its plane was held, since in a supercell one defect can make whole layers slide, as it couldn't in a large crystal. Where Ni has a partly filled d or f shell, its levels are less sure, since its starting structures and spins come from semilocal functionals, and a hybrid too can misplace such a shell."]}, "run_times": ["HSE06 single point, with a search for lower states, in our DFT code (96 atoms): 127 s on 8 vCPUs (AMD EPYC).", "HSE06 relaxation, with a search for lower states, in our DFT code (96 atoms): 59 s on 8 vCPUs (AMD EPYC).", "HSE06 band edges of the host in our DFT code (4 atoms): 4 s on 16 vCPUs (AMD EPYC).", "HSE06 relaxation, with a search for lower states, in our DFT code, 7 runs (97 atoms): 13 to 43 s each on one H200.", "DD-RSH-CAM single point, with a search for lower states, in our DFT code (96 atoms): 214 s on 8 vCPUs (AMD EPYC).", "DD-RSH-CAM relaxation, with a search for lower states, in our DFT code (96 atoms): 92 s on 8 vCPUs (AMD EPYC).", "DD-RSH-CAM band edges of the host in our DFT code (4 atoms): 5 s on 16 vCPUs (AMD EPYC).", "DD-RSH-CAM relaxation, with a search for lower states, in our DFT code, 7 runs (97 atoms): 26 to 98 s each on one H200.", "HSE06 single point, with a search for lower states, in our DFT code (97 atoms): 15 s on one H200.", "DD-RSH-CAM single point, with a search for lower states, in our DFT code (97 atoms): 37 s on one H200.", "HSE06 single point of a reference in our DFT code (1 atoms): 205 s on 8 vCPUs (Intel Xeon).", "r²SCAN+rVV10 single point, with a search for lower states, in our DFT code, 5 runs (96 to 97 atoms): 48 to 109 s each on 8 vCPUs (AMD EPYC).", "r²SCAN+rVV10 single point of a reference in our DFT code (1 atoms): 8 s on 8 vCPUs (AMD EPYC).", "G₀W₀ of the host in our DFT code (4 atoms): 4 s on 32 vCPUs (AMD EPYC).", "G₀W₀ of a doped supercell in our DFT code, 2 runs (97 atoms): 36 s each on 16 vCPUs (AMD EPYC)."]}